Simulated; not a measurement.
{"formula": "C11H6ClMnO4S", "space_group": "P-1", "property": "spin–orbit splittings at the band edges", "method": {"name": "r²SCAN with spin–orbit coupling", "program": "dft", "known_error": "In our tests on 11 semiconductors with no atom heavier than tellurium, r²SCAN's split-off energies were typically 5% under the measured ones (in Carrier and Wei, arXiv:cond-mat/0403409), while its gaps are usually too narrow, and its spin splittings have had only one test against measurement (Sakano et al., arXiv:1205.3005)."}, "notes": ["The bands, and so the gap, were made self-consistent with spin–orbit coupling, with no atom moved.", "The crystal has an inversion, which with time reversal keeps every level twofold, so no band's spins are split.", "Coordinates of k are in the reciprocal axes of the conventional cell.", "The remaining notes are on the crystal's structure and ground state.", "In a crystal of molecules, the gap in r²SCAN+rVV10 was typically 35 to 45% narrower than by G₀W₀ in our tests."], "values": {"r²SCAN_gap_without_the_coupling_eV": 2.79, "r²SCAN_gap_with_the_coupling_eV": 2.78, "valence_top_at": "zone-boundary point k = (0.5, 0, 0)", "conduction_bottom_at": "zone-boundary point k = (0.5, 0, 0)", "valence_spin_splitting_meV": 0, "valence_spin_splitting_coefficient_α_eV_Å": 0, "conduction_spin_splitting_meV": 0, "conduction_spin_splitting_coefficient_α_eV_Å": 0}, "structure": {"cell": {"a": 6.853, "b": 9.144, "c": 10.106, "alpha": 99.23, "beta": 107.77, "gamma": 92.97}, "sites": [["Mn", "2i", 0.1831, 0.1653, 0.0597], ["H", "2i", 0.1263, 0.9289, 0.297], ["H", "2i", 0.1305, 0.0717, 0.7009], ["H", "2i", 0.1447, 0.5954, 0.4238], ["H", "2i", 0.2441, 0.8091, 0.6236], ["H", "2i", 0.3854, 0.0985, 0.4751], ["H", "2i", 0.4858, 0.3132, 0.6744], ["C", "2i", 0.0003, 0.9976, 0.2932], ["C", "2i", 0.0074, 0.7331, 0.0522], ["C", "2i", 0.0299, 0.6628, 0.447], ["C", "2i", 0.0633, 0.1293, 0.4115], ["C", "2i", 0.0842, 0.7829, 0.5585], ["C", "2i", 0.1759, 0.3704, 0.6357], ["C", "2i", 0.2478, 0.3206, 0.205], ["C", "2i", 0.2686, 0.1659, 0.4958], ["C", "2i", 0.3267, 0.2861, 0.6082], ["C", "2i", 0.3577, 0.0569, 0.17], ["C", "2i", 0.3789, 0.2304, 0.9925], ["O", "2i", 0.1202, 0.6674, 0.1216], ["O", "2i", 0.2962, 0.42, 0.2974], ["O", "2i", 0.4657, 0.9911, 0.2432], ["O", "2i", 0.5046, 0.2699, 0.9491], ["S", "2i", 0.0945, 0.9451, 0.8796], ["Cl", "2i", 0.2442, 0.5192, 0.777]], "relaxed_in": "r²SCAN+rVV10", "starting_structure": "a measured one from the Crystallography Open Database"}, "ground_state": {"method": "r²SCAN+rVV10", "program": "dft", "energy_above_hull_meV_per_atom": 314, "magnetic_order": "none"}, "notes_on_the_results": {"notes": ["Without the coupling, neither edge is a threefold level that lies clear of the other bands, so no split-off energy is given."]}, "run_times": {"this_property": ["r²SCAN single point, 2 runs (48 atoms): 6 s (16 k-points) and 39 s (80 k-points) on 16 vCPUs.", "r²SCAN single point with band energies, 2 runs (48 atoms, 16 k-points): 27 s (bands at 24 k-points) and 30 s (bands at 77 k-points) on 16 vCPUs (Intel Xeon).", "r²SCAN+SOC single point with band energies (48 atoms, 16 k-points, with a search for the band edges over many further k-points): 49 s on 16 vCPUs (Intel Xeon).", "Together these used 40 vCPU-minutes."]}}